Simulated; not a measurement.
{"formula": "KIn2PuI6", "space_group": "R3", "property": "magnetic ground state among collinear orders", "method": {"name": "r²SCAN+U (U = 1 eV on Pu)", "program": "dft", "known_error": "Our tests don't give its error for the magnetic order of a compound of Np or Pu, and it can choose the wrong order, or give one to a crystal that really has none."}, "notes": ["The moments are spins alone, and a site's is that within a sphere whose radius is about 0.4 of its atom's shortest bond.", "The values with spin–orbit coupling rest on a further run, with no atom moved and the spins started along c. All the others leave it out. A small change in an actinide's spin doesn't show that the coupling matters little.", "The moments on plutonium are the spins alone, without the orbital moment, which opposes the spin and is usually as large or larger. The real moments on plutonium, and their order, may be quite different, or they may vanish. With five 5f electrons plutonium's real moment is about 1 μB at most, and with six it is zero, so a larger spin here doesn't mean a larger real moment."], "caution": "Some of these results are doubtful; see the notes after them.", "structure": {"cell": {"a": 8.652, "c": 22.174}, "sites": [["K", "3a", 0, 0, 0], ["In", "3a", 0, 0, 0.1977], ["In", "3a", 0, 0, 0.7086], ["Pu", "3a", 0, 0, 0.5103], ["I", "9b", 0.0568, 0.3444, 0.1012], ["I", "9b", 0.0512, 0.6667, 0.2659]], "relaxed_in": "r²SCAN+U (U = 1 eV on Pu)", "starting_structure": "a calculated one from the Alexandria database"}, "values": {"magnetic_order": "ferromagnetic", "kind_of_order_is_decided_in_this_method": false, "net_moment_μB_per_formula_unit": 5.0, "magnetisation_T": 0.12, "site_moments_μB": {"Pu": 4.93}, "with_spin_orbit": {"sizes_of_spin_moments_μB": {"Pu": 4.76}, "net_spin_moment_μB_per_formula_unit": 4.86}, "without_it_on_the_same_k_points": {"sizes_of_spin_moments_μB": {"Pu": 4.93}, "net_spin_moment_μB_per_formula_unit": 5.0}}, "ground_state": {"method": "r²SCAN+U", "program": "dft", "energy_above_hull_meV_per_atom": 29}, "notes_on_the_results": {"notes": ["The magnetic order is undecided, since the lowest states are too close to rank with confidence. One of them has opposed spins and no net moment, and the values are for another. The spins lie 8.6 Å or more apart and hardly couple, so they would be paramagnetic at all but the lowest temperatures.", "No state is clearly lower than this one, of those found from eight collinear starts. With the full k-points, and relaxed only where that promised a gain, the best other state, in which the share of Pu–Pu pairs that are opposed is half at 8.65 Å and all at 8.92 Å, lies 0.1 meV per Pu lower. That is so slight that parallel spins are shown by convention.", "An order of the f orbitals shifts atoms by up to 0.03 Å, which is averaged out in the structure that is given.", "The electrons with a U may settle in several states, and this is the lowest that a search found in this cell. The orbitals with a U have less symmetry than the starting structure, and the atoms were free to follow. A run that starts from free atoms' orbitals, with high parallel spins, ends instead in another insulating state. That lies 4 meV per atom above the lowest state that a search of the orbitals finds, with both on a starting guess that a learned potential had relaxed and DFT hadn't."]}}